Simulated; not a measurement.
{"formula": "BaYCuTeSe2", "space_group": "Cmcm", "property": "Seebeck coefficient against doping and temperature", "of": {"carriers": "holes"}, "method": {"name": "Boltzmann equation at a constant relaxation time, on r²SCAN's bands with spin–orbit coupling and without rVV10", "program": "The DFT code and BoltzTraP2 26.3.1", "known_error": "In our tests on 18 doped crystals with gaps under 1 eV in r²SCAN, it missed 76 measured coefficients by 24 μV/K in the median, and nine in ten by under 100. Our checks add no k-points between the lines that a note describes, so a value can occasionally be off by several times what they show, above all where many bands cross near an edge, as in a supercell."}, "notes": ["Each mass is that of one parabolic band with as many holes and the same conductivity or Seebeck coefficient. Those are of the holes alone, and count the undoped crystal's own among them.", "The values without an axis are for grains of all orientations side by side.", "While one sign of carrier conducts, the coefficient depends on how the relaxation time changes with energy, and not on its length. The second set of values has scattering in proportion to the density of states, which in doped crystals missed measurements by more, nearly always falling short, and sometimes had the wrong sign.", "The highest power factor is sought among the dopings of 10¹⁷ to 10²¹ per cm³ that give the coefficient the carriers' own sign, and leave the Fermi level within 0.5 eV of the gap.", "Doping only moves the Fermi level in the static crystal's bands, which is crude at 10²¹ per cm³. Phonon drag and polarons are left out, and whether the crystal can be so doped or so heated isn't calculated.", "The remaining notes are on the crystal's structure and ground state.", "r²SCAN+rVV10 puts Cu's and Ag's filled d levels too high, so such a compound's gap is typically 0.6 to 1.1 eV too narrow, and can close."], "caution": "Some of these results are doubtful; see the notes after them.", "structure": {"cell": {"a": 4.211, "b": 14.361, "c": 11.127}, "sites": [["Ba", "4c", 0, 0.2317, 0.25], ["Y", "4a", 0, 0, 0], ["Cu", "4c", 0, 0.5294, 0.25], ["Te", "4c", 0, 0.9194, 0.25], ["Se", "8f", 0, 0.3729, 0.5679]], "relaxed_in": "r²SCAN+rVV10", "starting_structure": "a calculated one from the Open Quantum Materials Database"}, "values": {"net_doping_per_cm3": [1e+18, 1e+19, 1e+20, 1e+21], "seebeck_coefficient_microvolt_per_K": {"300 K": [438, 247, 99, 34], "600 K": [548, 352, 174, 62], "900 K": [510, 416, 230, 87]}, "seebeck_coefficient_with_scattering_by_density_of_states_microvolt_per_K": {"300 K": [373, 183, 42, 2], "600 K": [470, 275, 102, 10], "900 K": [417, 334, 151, 22]}, "seebeck_coefficient_by_axis_microvolt_per_K": {"a": {"300 K": [438, 247, 98, 30], "600 K": [545, 349, 171, 61], "900 K": [506, 412, 226, 90]}, "b": {"300 K": [419, 227, 67, 36], "600 K": [511, 315, 137, 66], "900 K": [265, 380, 202, 103]}, "c": {"300 K": [443, 253, 107, 39], "600 K": [559, 364, 186, 63], "900 K": [557, 427, 239, 80]}}, "conductivity_over_relaxation_time_1e18_per_ohm_m_s": {"300 K": [0.054, 0.53, 4.4, 26], "600 K": [0.043, 0.43, 3.8, 25], "900 K": [0.041, 0.36, 3.3, 23]}, "conductivity_over_relaxation_time_by_axis_1e18_per_ohm_m_s": {"a": {"300 K": [0.1, 1.0, 8.3, 44], "600 K": [0.081, 0.8, 7.1, 42], "900 K": [0.075, 0.65, 6.0, 40]}, "b": {"300 K": [0.011, 0.1, 0.69, 2.5], "600 K": [0.0069, 0.067, 0.51, 2.4], "900 K": [0.0066, 0.047, 0.4, 2.3]}, "c": {"300 K": [0.049, 0.48, 4.2, 32], "600 K": [0.042, 0.42, 3.9, 29], "900 K": [0.041, 0.36, 3.5, 26]}}, "undoped_seebeck_coefficient_microvolt_per_K": {"600 K": -12, "900 K": -59}, "undoped_seebeck_coefficient_with_scattering_by_density_of_states_microvolt_per_K": {"600 K": -58, "900 K": -140}, "undoped_seebeck_coefficient_by_axis_microvolt_per_K": {"a": {"600 K": -5, "900 K": -63}, "b": {"600 K": -535, "900 K": -459}, "c": {"600 K": 193, "900 K": 121}}, "undoped_conductivity_over_relaxation_time_1e18_per_ohm_m_s": {"600 K": 0.0006, "900 K": 0.021}, "undoped_conductivity_over_relaxation_time_by_axis_1e18_per_ohm_m_s": {"a": {"600 K": 0.0011, "900 K": 0.038}, "b": {"600 K": 0.00021, "900 K": 0.0072}, "c": {"600 K": 0.00048, "900 K": 0.017}}, "undoped_carriers_of_each_sign_per_cm3": {"600 K": 6800000000000000.0, "900 K": 2.6e+17}, "fermi_level_below_the_valence_band_top_eV": {"300 K": [-0.07, 0.0, 0.1, 0.34], "600 K": [-0.2, -0.08, 0.07, 0.32], "900 K": [-0.36, -0.18, 0.01, 0.3]}, "conductivity_mass_in_electron_masses": {"300 K": [0.52, 0.53, 0.64, 1.1], "600 K": [0.65, 0.66, 0.73, 1.1], "900 K": [0.79, 0.79, 0.85, 1.2]}, "seebeck_mass_in_electron_masses": {"300 K": [0.65, 0.66, 0.77, 1.1], "600 K": [0.76, 0.77, 0.83, 1.1], "900 K": [0.85, 0.85, 0.89, 1.0]}, "highest_power_factor_over_relaxation_time_1e10_W_per_m_K2_s": {"300 K": 4.4, "600 K": 12, "900 K": 21}, "doping_at_that_power_factor_per_cm3": {"300 K": 7e+19, "600 K": 2e+20, "900 K": 3e+20}, "seebeck_coefficient_at_that_power_factor_microvolt_per_K": {"300 K": 120, "600 K": 136, "900 K": 145}, "gap_of_these_bands_eV": 0.91}, "ground_state": {"method": "r²SCAN+rVV10", "program": "dft", "energy_above_hull_meV_per_atom": 33, "magnetic_order": "none"}, "notes_on_the_results": {"notes": ["The undoped crystal's own electrons and holes change the coefficient by 10 μV/K or more up to 10¹⁸ per cm³ at 900 K, and the second set's often at heavier doping and lower temperature too. Those values hang on the gap, and on giving electrons and holes the same relaxation time. r²SCAN usually makes a gap too narrow. HSE06 gives these bands a gap of 1.32 eV.", "The bands have a gap of 0.91 eV, against a gap of 1.00 eV without spin–orbit coupling.", "Within 0.3 eV of their top, the valence bands have maxima at Γ (one valley) and at Γ (one valley, 0.24 eV lower).", "The sums count the calculated bands' states within 1.2 eV of the band edges, with BoltzTraP2's limit on the Fermi function's argument (fd._FD_XMAX) set to 60. For the second set, our script finds the mean squared velocity at each energy in bins of 0.005 meV, on up to eight randomly shifted k-meshes.", "BoltzTraP2 interpolated the bands from 489 k-points that symmetry leaves distinct, and misses further points near the edges by about 1 meV. The crystal's lattice planes lie up to 11.1 Å apart, so each k-point near a band edge was put on a line of 16 across the zone, at right angles to those planes. As a check, the sums were repeated with lines of half as many, and with a Fourier series that is smoother from one line to the next, each time with other random shifts. That changes the given tables of Seebeck coefficients and conductivities by 2% or less, with a coefficient's size taken as at least 86 μV/K and at most 500.", "The undoped values hang on the gap, and the coefficient above all on the assumption that electrons and holes have the same relaxation time. At 600 K they hold only for a perfect crystal, since a real one's defects can outnumber so few carriers. At 300 K so few carriers cross the gap that they aren't given."]}, "run_times": {"this_property": ["r²SCAN single point, 2 runs (12 atoms): 11 s (24 k-points) and 23 s (108 k-points) on 4 vCPUs (AMD EPYC).", "r²SCAN single point with band energies, 2 runs (12 atoms, 24 k-points): 12 s (bands at 8 k-points) and 27 s (bands at 53 k-points) on 4 vCPUs (AMD EPYC).", "r²SCAN+SOC single point with band energies, 3 runs (12 atoms, 24 k-points): from 25 s (bands at 30 k-points) to 59 s (bands at 64 k-points) on 16 vCPUs (Intel Xeon), summing to 2.2 min.", "r²SCAN+SOC single point with band energies, 2 runs (12 atoms, 24 k-points): 2.5 min (bands at 179 k-points) and 5.1 min (bands at 178 k-points) on 16 vCPUs (Intel Xeon).", "BoltzTraP2, band interpolation and Boltzmann transport, 3 runs (12 atoms, 9 bands): from 8 s (260 irreducible k-points) to 10 s (489 irreducible k-points) on 4 vCPUs (AMD EPYC), summing to 27 s.", "BoltzTraP2, band interpolation and search for valleys (12 atoms, 9 bands, 138 irreducible k-points): 3 s on 4 vCPUs (AMD EPYC).", "Together these used 2.7 vCPU-hours."]}}